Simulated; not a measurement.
{"formula": "Ba2Pd4GaSn", "space_group": "P-3m1", "property": "relaxed structure and formation energy", "method": {"name": "r²SCAN", "program": "dft", "known_error": "On alloys and other crystals with few anions or none in our tests, it missed measured formation enthalpies by 0.05 eV per atom and volumes by 1.5% on average. Its competing phases and elements may have used any of our builds. Put on one zero, their energies agreed within 0.13 meV per atom in nine of ten, but about one magnetic run in fifty ended in another state."}, "notes": ["A learned potential took the relaxation's first steps, and DFT finished it. No distortion of lower symmetry was looked for, except any that an order of spins or orbitals brings, so the crystal may be unstable against one.", "The values with spin–orbit coupling rest on a further run, with no atom moved. All the others leave it out.", "The hull is built from a list of measured and predicted phases of these elements, in the same method. Most of those were relaxed by a learned potential and then loosely by DFT, which in a few left the potential's cell as it was.", "In our tests the cohesive energies of 22 transition metals missed by 0.4 eV per atom on average, and a compound carries its elements' errors in proportion.", "The states at the Fermi level are averaged over about 0.1 eV.", "A label such as Pd1 counts that element's sites, in the structure's order.", "Our list of phases has no other structure of this formula, so none was compared.", "r²SCAN puts grey tin, the reference for Sn, about 0.1 eV per atom too far below white tin, the metal (against the real difference in Mehl et al., arXiv:2010.07168). So a metal's formation energy can be about 0.1 eV too high for each Sn atom, as our fit to measured intermetallics also finds, with a wide scatter. That changes its energy above the hull only where elemental Sn is a competing phase."], "values": {"formation_energy_eV_per_atom": -0.706, "energy_above_hull_meV_per_atom": 51, "cohesive_energy_eV_per_atom": 4.03, "band_gap_eV": 0.0, "states_at_fermi_level_per_eV_per_atom": 0.52, "unenhanced_sommerfeld_coefficient_mJ_per_K2_per_mol_of_atoms": 1.23, "density_g_per_cm3": 7.39, "volume_Å3_per_atom": 24.96, "magnetic_order": "none", "formation_energy_with_spin_orbit_eV_per_atom": -0.703, "band_gap_with_spin_orbit_eV": 0.0, "states_at_fermi_level_with_spin_orbit_per_eV_per_atom": 0.52, "dimensions_of_bonding": 3, "is_polar": false, "nearest_neighbours_Å": {"Pd–Ga": 2.65, "Pd–Sn": 2.67, "Ba–Pd": 3.18}, "neighbours": {"Ba": "8 Pd (1 at 3.18, 1 at 3.37 and 6 at 3.50 Å), 3 Ga at 3.80 Å and 3 Sn at 3.87 Å", "Pd1": "3 Sn at 2.67 Å, 3 Pd at 2.82 Å and 4 Ba (1 at 3.37 and 3 at 3.50 Å)", "Pd2": "3 Ga at 2.65 Å, 3 Pd at 2.76 Å and 4 Ba (1 at 3.18 and 3 at 3.50 Å)", "Ga": "6 Pd at 2.65 Å and 6 Ba at 3.80 Å [icosahedron]", "Sn": "6 Pd at 2.67 Å and 6 Ba at 3.87 Å [icosahedron]"}, "lowest_mixture_of_other_formulas": [{"formula": "BaPd3Ga2", "space_group": "Imma", "share_of_atoms": 0.375, "formation_energy_eV_per_atom": -0.776, "structure_is_from": "our own calculations"}, {"formula": "BaPd2Sn", "space_group": "Pmmn", "share_of_atoms": 0.25, "formation_energy_eV_per_atom": -0.755, "structure_is_from": "Alexandria"}, {"formula": "BaPd2", "space_group": "Fd-3m", "share_of_atoms": 0.188, "formation_energy_eV_per_atom": -0.648, "structure_is_from": "the Materials Project"}, {"formula": "BaPdSn", "space_group": "P2_1/c", "share_of_atoms": 0.188, "formation_energy_eV_per_atom": -0.83, "structure_is_from": "OQMD"}], "energy_above_that_mixture_meV_per_atom": 51}, "structure": {"cell": {"a": 4.537, "c": 11.197}, "sites": [["Ba", "2d", "1/3", "2/3", 0.2459], ["Pd", "2d", "1/3", "2/3", 0.5468], ["Pd", "2d", "1/3", "2/3", 0.9615], ["Ga", "1a", 0, 0, 0], ["Sn", "1b", 0, 0, 0.5]], "relaxed_in": "r²SCAN", "before_relaxation": {"source": "a calculated one from the Open Quantum Materials Database", "space_group": "P-3m1", "cell": {"a": 4.59, "c": 11.26}, "sites": [["Ba", "2d", "1/3", "2/3", 0.2471], ["Pd", "2d", "1/3", "2/3", 0.5473], ["Pd", "2d", "1/3", "2/3", 0.9593], ["Ga", "1a", 0, 0, 0], ["Sn", "1b", 0, 0, 0.5]]}}, "notes_on_the_results": {"notes": ["The formation energy is relative to bcc Ba, fcc Pd (ferromagnetic in r²SCAN, unlike the real metal; the moments lower that metal by about 10 meV per Pd atom), α-Ga and grey Sn.", "No lower state came from starting with parallel spins."]}, "run_times": {"relaxation_and_ground_state": ["The learned potential PET-MAD, first guess at the structure, which DFT may not use (8 atoms): 12 s on 4 vCPUs (Intel Xeon).", "r²SCAN single point, 5 runs (8 atoms): from 9 s (50 k-points, spin-polarised) to 19 s (605 k-points) on 4 vCPUs (AMD EPYC), summing to 72 s.", "r²SCAN relaxation (8 atoms, 243 k-points, 5 steps): 9 s on 16 vCPUs (AMD EPYC).", "r²SCAN single point with band energies (8 atoms, 243 k-points, bands at 139 k-points): 13 s on 16 vCPUs (AMD EPYC).", "r²SCAN single point with density of states (8 atoms, 144 k-points, 1,152-point k-mesh for the density of states): 11 s on 16 vCPUs (AMD EPYC).", "r²SCAN+SOC single point with density of states (8 atoms, 144 k-points, 1,152-point k-mesh for the density of states): 23 s on 16 vCPUs (AMD EPYC).", "Together these used 21 vCPU-minutes."]}}